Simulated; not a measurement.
{"formula": "ZnTiF6", "space_group": "Fm-3m", "property": "infrared spectrum", "method": {"name": "r²SCAN, from the harmonic vibrations at Γ and the Born charges", "program": "dft", "known_error": "In our tests of r²SCAN on 200 measured infrared and Raman lines of 41 crystals, half of the frequencies were within 1.6% and nine in ten within 7%, soft ones worst, but no intensity was compared with a measurement."}, "notes": ["By symmetry, the optical modes are A1g + Eg + T2g, seen in Raman spectra alone; 3T1u, seen in infrared spectra alone; and T1g + T2u, seen in neither.", "Only a few kinds of bond are examined in naming a mode's motion, so it may also stretch others.", "The lines are at their harmonic, transverse frequencies, and a negative one is imaginary. Stability away from Γ wasn't calculated. Intensities are areas, averaged over directions and for a mole of the formula as it's written. A relative one has the largest as 100, and is null where symmetry forbids the line. Only the main shares of the kinetic energy are given.", "The remaining notes are on the crystal's structure and ground state.", "The gap of a halide in r²SCAN is typically 25 to 35% too narrow, by our tests."], "caution": "Some of these results are doubtful; see the notes after them.", "structure": {"cell": {"a": 7.756}, "sites": [["Zn", "4a", 0, 0, 0], ["Ti", "4b", 0.5, 0.5, 0.5], ["F", "24e", 0.2591, 0, 0]], "relaxed_in": "r²SCAN", "starting_structure": "a calculated one from the Open Quantum Materials Database"}, "values": {"infrared_active_lines": 3, "strongest_line_cm-1": null, "as_calculated_for_the_unstable_structure": {"strongest_line_cm-1": 560, "its_intensity_km_per_mol": 3025, "total_intensity_km_per_mol": 3915, "highest_polar_longitudinal_frequency_cm-1": 722, "lines": [{"frequency_cm-1": -44, "symmetry": "T1g", "relative_intensity": null, "raman_active": false, "kinetic_energy": "F 100%"}, {"frequency_cm-1": 151, "symmetry": "T2u", "relative_intensity": null, "raman_active": false, "kinetic_energy": "F 100%"}, {"frequency_cm-1": 177, "symmetry": "T1u", "relative_intensity": 29, "raman_active": false, "kinetic_energy": "Zn 50%, F 49%"}, {"frequency_cm-1": 278, "symmetry": "T2g", "relative_intensity": null, "raman_active": true, "kinetic_energy": "F 100%"}, {"frequency_cm-1": 334, "symmetry": "T1u", "relative_intensity": 0, "raman_active": false, "kinetic_energy": "Ti 44%, F 36%, Zn 21%"}, {"frequency_cm-1": 464, "symmetry": "Eg", "relative_intensity": null, "raman_active": true, "kinetic_energy": "F 100%", "motion": "stretches Ti–F"}, {"frequency_cm-1": 560, "symmetry": "T1u", "relative_intensity": 100, "raman_active": false, "kinetic_energy": "F 66%, Ti 34%", "motion": "stretches Ti–F"}, {"frequency_cm-1": 682, "symmetry": "A1g", "relative_intensity": null, "raman_active": true, "kinetic_energy": "F 100%", "motion": "stretches Ti–F"}]}}, "ground_state": {"method": "r²SCAN", "program": "dft", "energy_above_hull_meV_per_atom": 8, "magnetic_order": "none"}, "notes_on_the_results": {"notes": ["No line or strength counts as a value, since the structure is unstable.", "The Born charges, as means over directions and each element's atoms, are 2.77 for Zn, 4.72 for Ti and −1.25 for F. A line's dipole needn't follow from the mean Born charges, since their principal values run from −2.54 to −0.60 for F. A flat surface's strongest phonon polariton, at which the permittivity is −1, lies at 675 cm⁻¹.", "An imaginary frequency means that in r²SCAN the crystal would distort along that vibration. Moving the atoms along the vibration at 44i cm⁻¹ would lower the space group to I4/m, R-3 or C2/m, or further, depending on how its components are combined.", "The remaining notes are on the crystal's structure and ground state.", "The crystal lies 8 meV per atom above another structure of this formula, one from the Materials Project in space group R-3."]}, "run_times": {"this_property": ["r²SCAN DFPT Γ-point phonons, permittivity and Born charges with their ground state (8 atoms, 5×5×5 k-mesh, further k-points of its own for the field's response): 38 s on 4 vCPUs (Intel Xeon)."]}}